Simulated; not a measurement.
{"material": "amorphous LaAlO₃", "defect": "F in place of O", "method": "These results are calculated by density functional theory, in the hybrid HSE06 unless a key names another functional. The film is modelled by 6 periodic cells, with no surface, which were chosen from 8 for a low energy and a wide gap. First the learned potential PET-MAD-S 1.6 quenched them from the melt at about 60 K/ps, with springs to keep hot anions from pairing. r²SCAN then aged each by keeping whichever of over 100 local disturbances lowered it, and r²SCAN+rVV10 relaxed it to zero stress. Plain r²SCAN then relaxed its atoms once more. Each site is a random O atom of a cell. The film only relaxes about the defect, and isn't melted or annealed with it, so an impurity that was there during growth may be bonded otherwise. Our plane-wave PAW DFT code relaxed each charge at fixed volume and spin, first in r²SCAN (500 eV) from distorted starts and from the neighbouring charges' structures, and then in HSE06 (450 eV) from the best of those, at the k-point (¼, ¼, ¼), with Γ too for the band edges. Spin–orbit coupling and zero-point motion are left out. Charged cells have Kumagai and Oba's correction, and vertical levels that of Gake et al., both in our own code, with the film's dielectric constants from perturbation theory in r²SCAN, at Γ in one to three of its cells.", "known_error": "In our tests, mostly on vacancies, H and main-group guests in oxides and nitrides, a site's thermodynamic level in HSE06 moved by 0.05 eV in VASP at the same structures (root mean square), by 0.2 in a cell four times as large, and by 0.2 with 60% more starts, which moved a mean of six sites by 0.1. Most hardly moved, and a few by 1 eV or more. Those starts moved HSE06's vertical levels by 0.4 eV, and formation energies in both HSE06 and r²SCAN by 0.2, apart from two sites in Si₃N₄. Where we compared them, HSE06's gaps of such cells lay from about 1.5 eV under measured ones (SiO₂ and AlN) to about 1 over (Nb₂O₅), so whether a level near an edge is in a real film's gap isn't settled.", "check_against_measurements": "In HSE06, eleven vertical levels in amorphous oxides were 0.9 eV from measured absorption, photoemission and detrapping energies (root mean square), which misses our bar of 0.6, though an absorption also has the attraction that these leave out. The error in a change was 1.2 eV, against 2.1 for predicting none. HSE06's thermodynamic levels in two silicate glasses failed against redox potentials in melts: under 80% of pairs were in order, and changes were worse than predicting none. A melt compensates each charge and these cells don't, and the errors follow the defect's charge, by about 1 eV for each unit.", "definitions": "A level is the Fermi level at which two relaxed charges are equal in energy, whatever barrier lies between them. A vertical level keeps the atoms of its first charge, and has no attraction between electron and hole. Each method's edges are its own highest filled and lowest empty levels of the same cell with nothing added. They can be tail states, and they and the film's own traps can lie on the miscoordinated atoms that a fast quench leaves. U is the level at which a charge gains an electron less that at which it loses one. It is given only at sites where every carrier is on or beside the defect, so its mean needn't be the difference of the mean levels. A carrier counts as spread if under about half of it lies in a sphere of 15 atoms' volume. So small a cell can't hold a shallow, hydrogen-like state. A state with no unpaired electron is spin-restricted. Each method has its own state of each charge, which is the lowest that it found, except that one with a spread carrier has to be 0.7 eV lower to count, and one with a carrier trapped elsewhere 0.5 eV. Charges that weren't tried can be lower, as the film itself can trap further carriers. A bond is any contact within 0.45 Å of the covalent radii's sum that no third atom bridges at over 80°. Formation energies have the Fermi level at the method's own valence edge, and exchange atoms with F₂ molecules and O₂ molecules. They leave out what the glass itself gained, where undoing the defect shows a gain. An atom's spin or share is that in its Voronoi cell.", "charges_tried": ["+1", "0", "−1"], "site": "4 of 6", "place_angstrom": [9.39, 4.5, 8.97], "bonds_of_the_O_that_was_there_in_r2scan": "Al at 1.73, La at 2.30, La at 2.43 Å", "the_host_cells_atoms_by_number_of_bonds_in_r2scan": {"Al": {"4": 18, "5": 3}, "La": {"5": 1, "6": 6, "7": 10, "8": 4}, "O": {"3": 24, "4": 37, "5": 2}}, "structure_before_relaxing_made_from_the_r2scan_host": {"lattice_angstrom": [[11.902, 0.351, 0.035], [0.346, 11.219, -0.423], [0.026, -0.409, 11.36]], "positions_angstrom": {"Al1": [9.3, 8.89, 8.03], "Al2": [11.75, 7.16, 7.25], "Al3": [11.86, 4.49, 6.2], "Al4": [4.35, 1.67, 6.8], "Al5": [8.43, 8.56, 0.82], "Al6": [2.98, 4.96, 9.39], "Al7": [7.0, 9.37, 9.69], "Al8": [3.85, 4.18, 2.3], "Al9": [6.9, 2.57, 5.66], "Al10": [3.5, 7.81, 3.26], "Al11": [11.81, 8.93, 9.89], "Al12": [4.44, 10.61, 8.64], "Al13": [4.52, 2.49, 10.44], "Al14": [7.47, 3.2, 0.11], "Al15": [6.92, 3.77, 2.6], "Al16": [9.24, 3.97, 4.76], "Al17": [11.14, 1.96, 3.05], "Al18": [2.06, 10.48, 10.51], "Al19": [3.44, 1.39, 0.8], "Al20": [4.9, 1.44, 3.65], "Al21": [9.99, 2.93, 9.36], "La22": [5.13, 9.78, 1.43], "La23": [1.77, 1.89, 4.65], "La24": [2.36, 7.33, 0.39], "La25": [8.06, 5.72, 7.54], "La26": [3.8, 4.68, 5.91], "La27": [9.76, 8.42, 4.97], "La28": [6.03, 10.13, 5.41], "La29": [9.62, 0.05, 11.1], "La30": [11.67, 9.86, 2.2], "La31": [1.97, 9.15, 6.77], "La32": [8.18, 0.57, 3.15], "La33": [9.5, 5.98, 2.02], "La34": [11.05, 5.88, 10.09], "La35": [6.25, 5.96, 11.46], "La36": [5.01, 7.25, 8.21], "La37": [10.38, 0.74, 6.16], "La38": [7.34, 1.38, 8.5], "La39": [1.22, 1.65, 8.37], "La40": [0.93, 6.02, 3.69], "La41": [6.2, 6.78, 4.0], "La42": [1.05, 3.59, 0.58], "O43": [6.67, 6.02, 9.24], "O44": [5.27, 9.36, 9.53], "O45": [6.36, 11.12, 3.05], "O46": [8.87, 2.27, 10.58], "O47": [7.46, 8.31, 5.11], "O48": [4.96, 0.54, 7.99], "O49": [7.23, 2.28, 1.58], "O50": [0.37, 2.91, 2.79], "O51": [3.19, 5.73, 7.82], "O52": [6.2, 2.88, 10.28], "O53": [7.64, 4.69, 0.99], "O54": [12.26, 10.57, 10.26], "O55": [4.11, 6.01, 10.33], "O56": [9.74, 10.0, 6.77], "O57": [2.66, 10.66, 8.82], "O58": [8.08, 4.72, 3.63], "O59": [3.86, 3.14, 0.79], "O60": [9.28, 10.05, 1.13], "O61": [11.23, 5.34, 0.81], "O62": [1.52, 5.15, 10.35], "O63": [2.8, 2.41, 6.84], "O64": [12.05, 8.43, -0.02], "O65": [2.43, 5.17, 1.93], "O66": [9.97, 7.36, 7.38], "O67": [11.64, 3.03, 9.91], "O68": [3.3, 3.22, 9.47], "O69": [9.7, 1.56, 8.29], "O70": [3.51, 6.43, 4.32], "O71": [8.2, 3.64, 6.13], "O72": [6.38, 2.58, 3.97], "O73": [10.9, 7.7, 3.02], "O74": [7.8, 10.93, 9.62], "O75": [3.91, 0.74, 2.31], "O76": [11.94, 5.48, 7.62], "O77": [9.17, 7.18, 0.04], "O78": [2.93, 9.75, 0.13], "O79": [1.45, 4.36, 5.23], "O80": [5.48, 4.82, 2.44], "O81": [4.25, 0.88, 5.23], "O82": [11.83, 2.78, 6.47], "O83": [4.68, 8.94, 3.89], "O84": [0.63, 7.84, 8.44], "O85": [10.08, 10.42, 3.91], "O86": [5.85, 6.05, 6.28], "O87": [10.1, 9.11, 9.56], "O88": [4.31, 0.71, 10.6], "O89": [1.86, 8.15, 2.77], "O90": [4.45, 7.54, 1.73], "O91": [7.6, 8.51, 8.27], "O92": [3.75, 3.02, 3.64], "O93": [6.97, 8.97, -0.08], "O94": [0.71, -0.14, 6.87], "O95": [4.27, 9.36, 7.08], "O96": [5.56, 2.94, 6.74], "O97": [7.63, 7.64, 2.16], "O98": [1.78, 1.26, 0.33], "O99": [10.35, 1.06, 1.81], "O100": [12.06, 0.73, 3.94], "O101": [12.3, 7.82, 5.73], "O102": [7.41, 0.93, 6.06], "O103": [10.54, 5.09, 5.1], "O104": [9.74, 2.4, 4.11], "F105": [9.39, 4.5, 8.97]}}, "gap_in_hse06_ev": 5.37, "gap_in_r2scan_ev": 4.31, "levels": [{"charges": "+1/0", "above_valence_edge_in_hse06_ev": 4.77, "below_conduction_edge_in_hse06_ev": 0.6, "above_valence_edge_in_r2scan_ev": 4.0, "notes_on_hse06": ["Here a carrier lies mainly on the film's atoms beyond the defect's first neighbours at charge 0, in a trap that the film has anyway or that the defect made."]}, {"charges": "0/−1", "above_valence_edge_in_hse06_ev": 5.0, "below_conduction_edge_in_hse06_ev": 0.37, "above_valence_edge_in_r2scan_ev": 4.25, "notes_on_hse06": ["Here a carrier lies mainly on the film's atoms beyond the defect's first neighbours at charge 0 and −1, in a trap that the film has anyway or that the defect made."]}], "states_in_hse06": [{"charge": "+1", "unpaired_electrons": 0, "lowest_of_the_charges_tried_at_fermi_levels": "below 4.77 eV", "formation_energy_in_hse06_ev": -4.05, "formation_energy_in_r2scan_ev": -3.23, "correction_included_in_hse06_ev": 0.11, "bonds_of_the_added_F": "Al at 1.75, La at 2.58, La at 2.62 Å", "unpaired_electrons_tried_in_either_method": [0], "starts": {"HSE06": 1, "r²SCAN": 7}, "largest_force_ev_per_angstrom": 0.037, "relaxed_positions_of_atoms_that_moved_over_0.15_angstrom": {"La25": [7.92, 5.85, 7.4]}}, {"charge": "0", "unpaired_electrons": 1, "carriers": "some trapped elsewhere in the film", "lowest_of_the_charges_tried_at_fermi_levels": "above 4.77 eV and below 5.00 eV", "formation_energy_in_hse06_ev": 0.72, "formation_energy_in_r2scan_ev": 0.77, "bonds_of_the_added_F": "Al at 1.75, La at 2.57, La at 2.59 Å", "atoms_with_most_spin": [{"atom": "La41", "spin": 0.21, "from_the_added_atom_angstrom": 6.3, "bonds": "O at 2.27, O at 2.43, O at 2.43, O at 2.70, O at 2.78, O at 2.86, O at 2.98, O at 3.09 Å"}, {"atom": "La27", "spin": 0.18, "from_the_added_atom_angstrom": 5.7, "bonds": "O at 2.28, O at 2.31, O at 2.40, O at 2.47, O at 2.59, O at 2.83 Å"}, {"atom": "La25", "spin": 0.16, "from_the_added_atom_angstrom": 2.6, "bonds": "O at 2.22, O at 2.38, O at 2.46, O at 2.53, F at 2.57, O at 2.87 Å"}], "other_minima": [{"uncorrected_energy_over_this_in_hse06_ev": 0.52, "unpaired_electrons": 1}], "unpaired_electrons_tried_in_either_method": [1], "starts": {"HSE06": 3, "r²SCAN": 15}, "largest_force_ev_per_angstrom": 0.021, "relaxed_positions_of_atoms_that_moved_over_0.15_angstrom": {"La25": [7.96, 5.79, 7.4], "La28": [5.87, 10.18, 5.36], "La29": [9.55, -0.03, 11.24], "La34": [11.14, 5.96, 10.19], "La38": [7.37, 1.25, 8.42], "O47": [7.39, 8.63, 4.91], "O52": [6.26, 2.78, 10.19], "O58": [8.18, 4.54, 3.48], "O69": [9.65, 1.7, 8.15]}}, {"charge": "−1", "unpaired_electrons": 0, "carriers": "some trapped elsewhere in the film", "lowest_of_the_charges_tried_at_fermi_levels": "above 5.00 eV", "formation_energy_in_hse06_ev": 5.72, "formation_energy_in_r2scan_ev": 5.01, "correction_included_in_hse06_ev": 0.2, "bonds_of_the_added_F": "Al at 1.76, La at 2.59, La at 2.68 Å", "trapped_pairs": [{"what": "a pair of electrons", "mainly_on": [{"atom": "Al18", "share": 0.23, "from_the_added_atom_angstrom": 6.8, "bonds": "O at 1.84, O at 1.85, O at 1.87, O at 1.87 Å"}, {"atom": "Al11", "share": 0.14, "from_the_added_atom_angstrom": 5.4, "bonds": "O at 1.77, O at 1.79, O at 1.80, O at 1.85 Å"}, {"atom": "La24", "share": 0.12, "from_the_added_atom_angstrom": 6.4, "bonds": "O at 2.39, O at 2.40, O at 2.43, O at 2.44, O at 2.57, O at 2.86 Å"}]}], "other_minima": [{"uncorrected_energy_over_this_in_hse06_ev": 0.2, "unpaired_electrons": 2}, {"uncorrected_energy_over_this_in_hse06_ev": 0.7, "unpaired_electrons": 0, "carriers": "on or beside the defect"}], "unpaired_electrons_tried_in_either_method": [0, 2], "starts": {"HSE06": 3, "r²SCAN": 19}, "largest_force_ev_per_angstrom": 0.023, "relaxed_positions_of_atoms_that_moved_over_0.15_angstrom": {"Al2": [11.65, 7.02, 7.16], "Al11": [12.02, 9.05, 9.83], "Al12": [4.56, 10.9, 8.9], "Al13": [4.47, 2.51, 10.67], "Al18": [2.04, 10.4, 10.27], "Al19": [3.29, 1.04, 0.83], "La22": [5.28, 9.84, 1.54], "La24": [2.42, 7.68, 0.18], "La25": [7.88, 5.89, 7.4], "La28": [5.87, 10.02, 5.44], "La31": [1.9, 9.1, 7.06], "La34": [11.17, 6.07, 10.17], "La36": [4.85, 7.26, 8.17], "O44": [5.32, 9.4, 9.24], "O50": [0.43, 2.77, 2.75], "O54": [12.14, 10.85, 9.95], "O57": [2.83, 10.91, 8.68], "O59": [3.75, 2.98, 0.95], "O62": [1.55, 5.31, 10.41], "O64": [12.01, 8.61, 0.05], "O66": [9.88, 7.3, 7.27], "O67": [11.62, 3.21, 9.87], "O68": [3.26, 3.25, 9.67], "O69": [9.66, 1.75, 8.19], "O76": [11.76, 5.34, 7.57], "O78": [3.33, 10.38, 0.18], "O82": [11.89, 2.72, 6.34], "O83": [4.76, 8.88, 3.73], "O84": [0.39, 7.56, 8.47], "O88": [4.46, 0.74, 10.73], "O90": [4.42, 7.59, 1.57], "O92": [3.79, 3.05, 3.8], "O95": [4.13, 8.95, 6.66], "O98": [1.72, 1.31, 0.08]}}]}